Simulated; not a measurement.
{"material": "amorphous La₄₃Al₃₇Hf₂₀ oxide", "family": "amorphous high-κ oxides", "design": {"base": "La", "second": "Hf", "second_percent": 20, "third": "Al", "third_percent": 37, "fourth": null, "fourth_percent": 0, "nitrogen": 0}, "nominal_atomic_percent": {"Al": 14.23, "Hf": 7.69, "La": 16.54, "O": 61.54}, "method": "One cell of this glass, which learned potentials quenched from the melt and DFT then relaxed. One cell's values scatter about the glass's. Springs kept the hot anions from pairing. So fast a quench leaves more disorder than a real glass has, and the composition may really crystallise or unmix. VASP then calculated the cells in r²SCAN+rVV10 at one k-point, without spin. A cell counts as relaxed if no force is over 0.15 eV/Å. A learned potential proposes how the ions follow a strain or a field, and directions in which it slides are pinned. That can leave one cell's modulus a fifth too high. The moduli are Voigt's averages, an upper bound. Neighbours are counted within 1.32 times the cation's usual distance to its three nearest anions, and their means are over the cations. The mean bond length averages each kind of bond's median. The formation energy is from the elements' crystals and molecules, whose runs had their own cutoff and k-meshes, with no correction. The electrons' responses are plain r²SCAN's. The spectrum is of independent electrons on a finer mesh, with the empty bands raised by HSE06's shift. Tauc's line is fitted where α is 30,000 to 200,000 per cm, and no gap is given where it ends well below the cells' lowest transitions. The index is at 633 nm, from ε∞ in a finite field, with that spectrum's dispersion.", "check_against_measurements": {"summary": "Against measurements on dense films and bulk glasses of oxides and oxynitrides, this method's mean error, and its root-mean-square error in a change, were: density 1% low and 5% (45 cases); Young's modulus 18% low and 21% (29 cases); index 1% high and 3% (34 cases); dielectric constant κ 3% low and 37% (76 cases); Tauc gap 13% low and 23% (31 cases, and 1 with no value). Over amorphous materials of all sorts, they were 1% high and 2% for 50 bond lengths, and 1% high and 13% for 53 coordination numbers. No formation energy or thermal conductivity was compared.", "properties": {"density": {"bar": "met", "least_change_taken_as_resolved": "12%"}, "Young's modulus": {"bar": "missed, with an error in a change of 21% (23% among films), against a bar of 11% and 64% for predicting no change", "least_change_taken_as_resolved": "26%"}, "refractive index": {"bar": "missed, with an error in a change of 4.1% among films, against a bar of 3.5% and 19% for predicting no change", "least_change_taken_as_resolved": "7%"}, "dielectric constant κ": {"bar": "missed, with an error in a change of 37% (45% among films), against a bar of 15% and 90% for predicting no change", "least_change_taken_as_resolved": "57%"}, "Tauc gap": {"bar": "missed, with an error in a change of 23%, against a bar of 9% and 39% for predicting no change", "least_change_taken_as_resolved": "26%"}, "mean bond length": {"bar": "missed, with an error in a change of 2.7% among films, against a bar of 2% and 22% for predicting no change", "least_change_taken_as_resolved": "4%"}, "mean coordination number": {"bar": "missed, with an error in a change of 13% (15% among films), against a bar of 10% and 69% for predicting no change", "least_change_taken_as_resolved": "17%"}}}, "known_limit": "In the comparison with measurements, five of nine films with much La or Zr had a calculated κ of 1.6 to 1.8 times the measured one, though two of LaLuO₃ had a third too little. So a rise in κ that comes from adding either may not be real.", "atoms_in_the_cell": {"Al": 14, "Hf": 8, "La": 16, "O": 61}, "density_g_per_cm3": 6.026, "youngs_modulus_gpa": 115.976, "mean_coordination": 5.789, "mean_bond_length_angstrom": 2.222, "formation_energy_ev_per_atom": -3.585, "bulk_modulus_gpa": 99.48, "shear_modulus_gpa": 44.412, "failures": [], "structure_from_the_learned_potential": {"cubic_cell_side_angstrom": 11.139, "positions_angstrom": {"Al": [[5.053, 6.123, 8.221], [3.535, 8.735, 5.611], [9.401, 6.496, 7.478], [4.835, 8.31, 9.713], [8.14, 0.175, 3.229], [7.627, 8.523, 2.542], [10.315, 3.424, 7.157], [0.851, 0.626, 10.718], [1.094, 1.606, 8.168], [3.028, 3.802, 9.272], [5.125, 2.758, 10.882], [0.772, 4.038, 4.687], [8.703, 0.354, 9.891], [4.755, 8.075, 1.809]], "Hf": [[7.832, 0.985, 6.195], [8.244, 3.056, 0.866], [2.022, 0.867, 5.082], [2.187, 9.873, 2.537], [6.54, 7.12, 5.155], [10.967, 3.908, 10.494], [10.112, 9.23, 4.477], [1.888, 6.765, 3.292]], "La": [[4.684, 3.943, 5.637], [7.369, 3.247, 8.627], [1.921, 6.665, 11.008], [10.866, 1.262, 2.349], [10.078, 5.809, 2.229], [10.306, 9.07, 0.319], [2.873, 2.681, 1.928], [7.628, 6.529, 10.383], [4.263, 0.583, 7.888], [5.603, 5.171, 2.138], [1.867, 5.863, 7.179], [0.739, 9.236, 7.781], [5.128, 11.009, 4.247], [7.753, 9.185, 7.807], [8.173, 3.628, 4.448], [5.906, 10.808, 0.254]], "O": [[8.905, 4.013, 10.3], [6.938, 1.254, 4.242], [3.757, 6.981, 9.304], [10.244, 0.308, 10.739], [0.765, 10.524, 4.002], [6.221, 10.99, 6.63], [0.046, 7.52, 3.889], [5.398, 2.011, 9.333], [2.878, 8.46, 3.982], [10.865, 2.652, 8.69], [6.406, 3.814, 0.308], [10.251, 3.387, 1.231], [4.142, 9.7, 1.892], [4.354, 3.741, 3.251], [6.366, 5.199, 8.986], [4.76, 1.55, 0.96], [7.998, 7.05, 6.489], [3.708, 3.801, 10.907], [9.24, 4.744, 7.55], [1.519, 4.733, 9.511], [8.436, 0.589, 8.158], [10.762, 5.841, 11.091], [6.452, 5.244, 4.399], [8.607, 1.697, 2.406], [5.532, 8.048, 0.207], [1.223, 2.482, 3.926], [3.694, 1.826, 5.679], [1.309, 5.332, 2.042], [2.536, 8.042, 6.823], [2.066, 5.314, 4.742], [3.007, 0.557, 3.216], [6.115, 7.563, 2.849], [8.982, 7.455, 8.94], [0.86, 0.777, 6.664], [4.627, 10.029, 9.558], [9.323, 2.409, 6.143], [6.125, 7.744, 8.677], [3.247, 10.466, 5.838], [5.151, 6.277, 6.432], [9.986, 9.253, 6.445], [6.935, 10.199, 2.48], [8.552, 7.696, 1.288], [0.752, 8.451, 9.97], [1.316, 8.218, 1.686], [10.307, 4.433, 4.116], [3.912, 4.653, 7.993], [8.038, 9.889, 10.186], [1.096, 2.294, 0.089], [3.651, 6.72, 1.937], [7.983, 4.58, 2.228], [2.65, 2.328, 8.438], [11.08, 6.897, 7.299], [9.577, 10.239, 2.528], [1.379, 0.153, 9.158], [6.675, 2.79, 6.399], [0.698, 3.818, 6.423], [8.887, 10.989, 4.839], [7.694, 1.463, 10.8], [1.206, 10.9, 1.07], [5.29, 8.723, 5.302], [8.309, 8.209, 4.124]]}}, "structure_relaxed_by_dft": {"cubic_cell_side_angstrom": 11.131, "positions_angstrom": {"Al": [[5.056, 6.108, 8.213], [3.538, 8.731, 5.621], [9.394, 6.504, 7.453], [4.833, 8.288, 9.712], [8.125, 0.173, 3.224], [7.606, 8.496, 2.54], [10.308, 3.427, 7.135], [0.857, 0.626, 10.715], [1.082, 1.614, 8.168], [3.024, 3.805, 9.271], [5.133, 2.753, 10.873], [0.789, 4.038, 4.681], [8.7, 0.353, 9.886], [4.745, 8.074, 1.809]], "Hf": [[7.823, 0.984, 6.192], [8.249, 3.065, 0.869], [2.017, 0.87, 5.081], [2.185, 9.866, 2.54], [6.526, 7.106, 5.144], [10.96, 3.926, 10.489], [10.098, 9.221, 4.465], [1.897, 6.759, 3.281]], "La": [[4.66, 3.947, 5.616], [7.38, 3.225, 8.629], [1.918, 6.676, 11.0], [10.845, 1.264, 2.365], [10.069, 5.82, 2.243], [10.3, 9.047, 0.319], [2.869, 2.644, 1.903], [7.652, 6.5, 10.362], [4.239, 0.588, 7.88], [5.6, 5.168, 2.128], [1.872, 5.868, 7.177], [0.743, 9.247, 7.775], [5.124, 10.999, 4.26], [7.706, 9.184, 7.798], [8.163, 3.611, 4.436], [5.898, 10.791, 0.244]], "O": [[8.894, 4.05, 10.296], [6.936, 1.258, 4.236], [3.751, 6.954, 9.318], [10.246, 0.287, 10.722], [0.766, 10.517, 4.011], [6.217, 10.972, 6.642], [0.04, 7.507, 3.852], [5.401, 1.99, 9.333], [2.878, 8.455, 3.992], [10.839, 2.665, 8.683], [6.405, 3.814, 0.308], [10.25, 3.372, 1.223], [4.135, 9.697, 1.885], [4.326, 3.748, 3.228], [6.359, 5.168, 8.974], [4.778, 1.545, 0.965], [7.981, 7.06, 6.483], [3.714, 3.791, 10.903], [9.226, 4.747, 7.516], [1.52, 4.739, 9.516], [8.421, 0.612, 8.159], [10.741, 5.863, 11.099], [6.442, 5.231, 4.393], [8.589, 1.713, 2.422], [5.532, 8.032, 0.215], [1.229, 2.479, 3.919], [3.702, 1.82, 5.679], [1.314, 5.321, 2.039], [2.545, 8.049, 6.843], [2.082, 5.315, 4.743], [3.02, 0.544, 3.237], [6.093, 7.555, 2.861], [8.984, 7.458, 8.922], [0.858, 0.778, 6.668], [4.646, 10.011, 9.536], [9.328, 2.392, 6.126], [6.106, 7.705, 8.664], [3.238, 10.457, 5.85], [5.126, 6.279, 6.42], [9.983, 9.252, 6.431], [6.933, 10.176, 2.475], [8.532, 7.684, 1.282], [0.762, 8.455, 9.96], [1.31, 8.223, 1.682], [10.306, 4.421, 4.124], [3.906, 4.648, 7.985], [8.02, 9.882, 10.167], [1.1, 2.304, 0.068], [3.636, 6.723, 1.935], [7.979, 4.599, 2.21], [2.637, 2.334, 8.444], [11.08, 6.893, 7.281], [9.58, 10.253, 2.531], [1.39, 0.157, 9.153], [6.67, 2.778, 6.393], [0.712, 3.808, 6.419], [8.845, 10.95, 4.832], [7.708, 1.474, 10.798], [1.224, 10.933, 1.094], [5.292, 8.719, 5.305], [8.314, 8.175, 4.108]]}}, "run_times": ["melt and quench on the learned potential PET-MAD-S 1.6 (with VASP's single points, to correct its pressure), 6 runs (96 to 101 atoms): 3,624 to 7,517 s each on 4 vCPUs (Intel Xeon).", "r²SCAN+rVV10 relaxation in VASP, 6 runs (96 to 101 atoms): 331 to 1,285 s each on 16 vCPUs (AMD EPYC, Intel Xeon).", "r²SCAN response to a field in VASP, 4 runs (96 to 99 atoms): 1,170 to 3,258 s each on 16 vCPUs (AMD EPYC, Intel Xeon).", "r²SCAN+rVV10 force constants in VASP, 4 runs (96 to 99 atoms): 701 to 1,203 s each on 16 vCPUs (AMD EPYC, Intel Xeon).", "r²SCAN+rVV10 elastic constants in VASP, 6 runs (96 to 101 atoms): 1,411 to 3,773 s each on 16 vCPUs (AMD EPYC, Intel Xeon).", "HSE06 levels in VASP, 4 runs (96 to 99 atoms): 182 to 437 s each on 16 vCPUs (AMD EPYC, Intel Xeon).", "r²SCAN optical spectrum in VASP, 4 runs (96 to 99 atoms): 857 to 1,467 s each on 16 vCPUs (AMD EPYC, Intel Xeon)."]}